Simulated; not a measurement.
{"material": "amorphous SiO₂/largely crystalline HfO₂ with an oxide layer of 75% La and 25% Lu", "family": "dipole layers between amorphous silica and largely crystalline hafnia", "design": {"dopant": "Lu", "codopant": "La", "share": 75}, "added_cations_1e14_per_cm2": {"La": 5.44, "Lu": 1.81}, "method": "Learned potentials made this structure. NEP89 quenched the two films, and PET-MAD relaxed them, and then, with every mass set to 25 u, melted the middle of the stack at 5000 K, held it at 3200 K for 4.5 ps, cooled it to 1400 K in 9 ps and then to 100 K, and relaxed it. r²SCAN at 500 eV (PAW, Γ point, dipole correction) then relaxed it for up to 12 steps, towards 0.12 eV/Å. Atoms tagged 0 stayed where the potentials put them, and those tagged 2 moved as one body. The undoped stacks' and crystalline oxides' values were calculated beforehand in the DFT code, with the same PAW files. A threshold shift is the vacuum step of a blank, which is the same stack with a layer of HfO₂, less this stack's.", "check_against_measurements": "This method missed its check: for six elements, differences between mean shifts were 0.32 V off, where 0.25 was allowed and predicting no change gives 0.44. That supports a large change's direction, and not its size. The other quantities are unchecked. No measured shift was compared for Lu.", "limits": "There is no silicon channel, gate metal or fixed charge, and the layer was put at the interface by hand. The potentials have no explicit long-range electrostatics. PET-MAD's energies favour large dipoles more than r²SCAN's do, so it probably exaggerates differences between layers. The slab's free faces can set its gap. The melt's height is fixed by an assumed volume for each oxide, which the added thickness mostly repeats.", "note": "This is one small glass. Its step scatters from glass to glass by 0.6 to 1.2 V, depending on the layer, so only the mean of many is a prediction. A state's shares are as the DFT code divides it among the atoms, and another division would give other shares.", "zero_of_the_shifts": "The blank only adds HfO₂ to HfO₂, which should shift nothing, yet its vacuum step lies 0.26 ± 0.05 V from that of the stack with no layer, for an unknown cause. So the zero of these shifts is unsure by about that much, and those from the blank were mostly more negative than the measured ones.", "threshold_shift_of_all_cells_V": {"mean": -0.518, "standard_error": 0.065, "cells": 128, "mean_from_the_stack_with_no_layer": -0.254}, "r2SCAN": {"vacuum_step_hafnia_less_silica_eV": -1.067, "slab_gap_eV": 4.491, "highest_filled_state_shares": {"Si": 0.04, "O": 0.94, "Hf": 0.01, "La": 0.01, "Lu": 0.0}, "lowest_empty_state_shares": {"Si": 0.0, "O": 0.37, "Hf": 0.47, "La": 0.15, "Lu": 0.01}, "threshold_shift_V": -0.774, "largest_force_left_eV_per_angstrom": 0.074, "dopants": {"La": {"effective_coordination_number": 5.8, "oxygen_bond_angstrom": 2.446, "share_of_its_oxygens_on_Si": 0.33, "share_of_its_oxygens_on_Hf": 0.7}, "Lu": {"effective_coordination_number": 5.32, "oxygen_bond_angstrom": 2.19, "share_of_its_oxygens_on_Si": 0.36, "share_of_its_oxygens_on_Hf": 0.64}}, "Si_O_Si_bridges": 40, "oxygens_on_one_Si": 16, "O_O_bonds": 0}, "structure_from_the_learned_potentials": {"cell_angstrom": [10.5, 10.5, 30.0], "elements": "Si O O O O Si Si O O O Si O Si O O Si Si O Si Si O O O O O O O Si O O Si O O O O O O O Si O Si Si O O Si O Si O O O O Si O O O O Si O O O Si O O Si O O Si O O Si Si Si O O O O Hf O O Hf Hf O O O O O Hf O O O O O Hf O O O Hf O O O O O O Hf O O Hf Hf Hf O O O O O Hf O O Hf Hf Hf O O Hf O O Hf O O O O Hf Hf O O Hf O Hf O Hf Hf O Hf Hf O O La La O O La Lu La O O La Lu O O O La O O O O", "tags": "11111010010010001101010101001101001111001001101010010010000111100101101111211121121112111212112221221111212212122111111222222121212211222212222211111111111111111111", "positions_angstrom": [[0.778, 3.193, 16.113], [9.286, 8.548, 13.651], [7.252, 3.511, 17.151], [9.429, 9.891, 11.41], [9.156, 3.429, 13.892], [1.683, 9.349, 6.195], [9.43, 6.195, 9.9], [3.358, 4.165, 8.791], [4.925, 0.256, 5.953], [6.754, 9.532, 12.633], [9.61, 0.079, 6.38], [5.833, 0.377, 8.42], [1.602, 2.004, 13.366], [0.012, 7.313, 9.072], [5.95, 8.423, 5.623], [5.747, 9.278, 8.69], [8.736, 2.931, 10.133], [1.764, 3.358, 12.496], [7.364, 8.308, 6.468], [4.437, 0.505, 13.474], [2.105, 6.207, 8.039], [0.305, 5.45, 13.031], [8.967, 1.576, 6.202], [0.488, 4.757, 15.535], [4.511, 8.769, 7.744], [5.582, 8.945, 10.246], [7.072, 8.589, 8.051], [4.584, 9.181, 6.15], [0.728, 0.852, 12.61], [0.864, 8.361, 12.296], [1.116, 0.447, 8.5], [3.061, 1.406, 13.694], [8.209, 4.13, 6.892], [3.106, 8.949, 5.472], [8.982, 5.514, 18.735], [2.963, 5.764, 12.596], [9.901, 1.92, 10.691], [4.168, 9.868, 12.328], [8.014, 2.541, 7.124], [8.266, 6.064, 8.792], [9.766, 8.399, 12.062], [0.682, 6.831, 7.667], [0.907, 7.991, 6.589], [4.694, 10.368, 14.914], [5.475, 8.967, 11.873], [1.533, 2.036, 8.485], [0.08, 0.53, 11.14], [8.243, 2.182, 8.696], [1.536, 5.174, 10.538], [2.145, 10.183, 7.507], [6.48, 2.259, 6.716], [6.165, 3.193, 15.939], [10.131, 0.107, 7.937], [10.202, 5.732, 7.011], [0.907, 2.257, 14.8], [7.892, 6.78, 6.298], [8.597, 5.654, 7.242], [3.987, 2.076, 7.525], [8.492, 9.428, 6.06], [9.159, 7.111, 11.235], [1.599, 4.947, 12.173], [3.774, 6.419, 10.124], [9.405, 4.492, 10.216], [5.31, 1.259, 7.157], [0.48, 10.253, 5.501], [3.731, 2.08, 10.115], [3.064, 2.584, 8.723], [1.14, 10.498, 10.056], [5.04, 7.386, 12.308], [2.675, 5.5, 9.358], [4.289, 6.085, 11.63], [9.787, 4.831, 14.218], [4.504, 9.523, 18.111], [3.429, 10.301, 20.78], [1.97, 9.226, 22.714], [6.834, 0.376, 17.846], [8.522, 7.804, 15.422], [5.784, 3.152, 19.578], [8.969, 9.226, 22.713], [1.715, 6.443, 16.582], [1.956, 6.284, 20.428], [3.721, 8.899, 24.527], [0.437, 2.569, 20.242], [2.472, 7.338, 14.851], [4.838, 2.589, 16.656], [1.966, 1.253, 22.513], [10.35, 4.092, 19.084], [0.205, 5.278, 20.83], [3.729, 5.187, 20.817], [5.47, 3.974, 22.713], [8.577, 2.948, 19.503], [8.97, 3.978, 22.716], [8.332, 1.508, 17.02], [1.937, 8.109, 17.572], [3.719, 1.207, 24.467], [0.218, 6.459, 24.477], [3.721, 10.338, 22.996], [0.052, 7.741, 15.823], [7.22, 6.458, 24.472], [1.971, 3.977, 22.711], [0.966, 7.928, 19.988], [6.646, 8.079, 19.612], [6.531, 7.915, 15.953], [2.819, 9.024, 19.137], [0.222, 3.648, 24.526], [1.508, 5.329, 18.53], [5.469, 7.753, 24.103], [0.219, 10.34, 22.997], [6.558, 8.922, 17.779], [7.218, 3.648, 24.528], [0.197, 0.002, 20.921], [0.219, 8.901, 24.526], [8.967, 1.254, 22.516], [7.459, 0.16, 20.843], [5.426, 6.594, 20.382], [3.511, 5.721, 16.589], [5.533, 1.589, 12.924], [9.136, 1.161, 20.366], [7.181, 4.387, 19.025], [8.969, 7.754, 24.103], [8.971, 6.505, 22.519], [3.721, 6.457, 24.475], [5.469, 2.502, 24.102], [5.467, 1.253, 22.516], [0.219, 1.207, 24.469], [1.885, 1.2, 20.36], [7.218, 8.899, 24.527], [3.328, 2.132, 19.451], [5.467, 6.501, 22.519], [3.652, 7.556, 20.163], [8.97, 2.502, 24.102], [1.969, 7.755, 24.106], [5.647, 5.707, 18.61], [7.165, 5.498, 20.836], [0.22, 5.092, 23.004], [5.471, 9.224, 22.71], [3.72, 5.091, 23.001], [7.22, 1.206, 24.473], [1.104, 8.604, 14.3], [7.22, 5.089, 23.001], [1.968, 6.505, 22.522], [1.97, 2.502, 24.098], [7.221, 10.34, 22.999], [3.719, 3.648, 24.526], [2.115, 3.002, 16.939], [3.326, 0.799, 16.484], [5.44, 1.007, 19.949], [1.702, 0.129, 18.548], [8.746, 5.971, 14.759], [4.841, 6.482, 14.916], [5.342, 2.801, 11.218], [3.838, 4.058, 18.342], [9.414, 0.506, 18.484], [9.055, 0.147, 15.796], [9.054, 7.325, 20.227], [0.075, 9.658, 17.238], [7.046, 1.945, 15.313], [8.594, 8.398, 17.464], [5.187, 4.785, 11.714], [7.898, 1.155, 13.353], [5.815, 4.483, 15.062], [7.474, 2.7, 11.121], [1.429, 10.102, 15.507], [10.041, 2.928, 17.15]]}, "structure_after_r2SCAN": {"cell_angstrom": [10.5, 10.5, 30.0], "elements": "Si O O O O Si Si O O O Si O Si O O Si Si O Si Si O O O O O O O Si O O Si O O O O O O O Si O Si Si O O Si O Si O O O O Si O O O O Si O O O Si O O Si O O Si O O Si Si Si O O O O Hf O O Hf Hf O O O O O Hf O O O O O Hf O O O Hf O O O O O O Hf O O Hf Hf Hf O O O O O Hf O O Hf Hf Hf O O Hf O O Hf O O O O Hf Hf O O Hf O Hf O Hf Hf O Hf Hf O O La La O O La Lu La O O La Lu O O O La O O O O", "tags": "11111010010010001101010101001101001111001001101010010010000111100101101111211121121112111212112221221111212212122111111222222121212211222212222211111111111111111111", "positions_angstrom": [[0.814, 2.932, 15.963], [9.488, 8.336, 13.592], [7.43, 3.058, 17.027], [9.509, 9.753, 11.377], [9.195, 3.333, 13.659], [1.683, 9.349, 6.195], [9.462, 6.141, 9.872], [3.358, 4.165, 8.791], [4.925, 0.256, 5.953], [6.83, 9.483, 12.544], [9.61, 0.079, 6.38], [5.833, 0.377, 8.42], [1.656, 1.883, 13.278], [0.012, 7.313, 9.072], [5.95, 8.423, 5.623], [5.747, 9.278, 8.69], [8.774, 2.892, 10.111], [1.814, 3.266, 12.448], [7.364, 8.308, 6.468], [4.491, 0.449, 13.414], [2.105, 6.207, 8.039], [0.395, 5.382, 13.01], [8.967, 1.576, 6.202], [0.506, 4.502, 15.436], [4.511, 8.769, 7.744], [5.603, 8.894, 10.221], [7.072, 8.589, 8.051], [4.584, 9.181, 6.15], [0.837, 0.73, 12.497], [1.013, 8.224, 12.179], [1.116, 0.447, 8.5], [3.117, 1.338, 13.662], [8.209, 4.13, 6.892], [3.106, 8.949, 5.472], [9.101, 5.112, 18.562], [3.06, 5.621, 12.522], [9.859, 1.793, 10.695], [4.219, 9.826, 12.261], [8.014, 2.541, 7.124], [8.266, 6.064, 8.792], [9.908, 8.263, 12.012], [0.682, 6.831, 7.667], [0.907, 7.991, 6.589], [4.774, 10.268, 14.82], [5.521, 8.917, 11.846], [1.533, 2.036, 8.485], [0.12, 0.417, 11.092], [8.243, 2.182, 8.696], [1.54, 5.14, 10.515], [2.145, 10.183, 7.507], [6.48, 2.259, 6.716], [6.355, 2.81, 15.795], [10.131, 0.107, 7.937], [10.202, 5.732, 7.011], [0.816, 2.008, 14.646], [7.892, 6.78, 6.298], [8.597, 5.654, 7.242], [3.987, 2.076, 7.525], [8.492, 9.428, 6.06], [9.218, 6.993, 11.231], [1.661, 4.859, 12.138], [3.789, 6.419, 10.093], [9.456, 4.424, 10.134], [5.31, 1.259, 7.157], [0.48, 10.253, 5.501], [3.704, 2.064, 10.113], [3.064, 2.584, 8.723], [1.19, 10.426, 10.011], [5.085, 7.347, 12.283], [2.675, 5.5, 9.358], [4.349, 6.064, 11.571], [9.813, 4.707, 14.117], [4.7, 9.172, 18.014], [3.595, 9.93, 20.635], [2.117, 8.806, 22.535], [7.008, 0.03, 17.765], [8.676, 7.712, 15.398], [5.888, 2.79, 19.446], [9.115, 8.806, 22.534], [1.883, 6.083, 16.404], [2.07, 5.912, 20.248], [3.867, 8.48, 24.348], [0.626, 2.188, 20.059], [2.615, 7.039, 14.736], [4.998, 2.271, 16.49], [2.112, 0.834, 22.334], [10.483, 3.716, 18.936], [0.346, 4.88, 20.662], [3.846, 4.775, 20.609], [5.616, 3.555, 22.534], [8.728, 2.592, 19.441], [9.117, 3.558, 22.537], [8.491, 1.029, 16.847], [2.19, 7.699, 17.447], [3.866, 0.787, 24.288], [0.365, 6.04, 24.298], [3.868, 9.919, 22.817], [0.207, 7.415, 15.766], [7.366, 6.038, 24.293], [2.117, 3.558, 22.532], [1.06, 7.532, 19.773], [6.744, 7.678, 19.533], [6.674, 7.653, 15.893], [3.05, 8.629, 18.997], [0.369, 3.228, 24.347], [1.646, 4.956, 18.363], [5.616, 7.334, 23.924], [0.365, 9.921, 22.818], [6.716, 8.564, 17.725], [7.365, 3.228, 24.349], [0.357, -0.38, 20.744], [0.365, 8.482, 24.347], [9.114, 0.834, 22.337], [7.63, -0.26, 20.657], [5.556, 6.166, 20.223], [3.676, 5.333, 16.39], [5.567, 1.542, 12.832], [9.289, 0.78, 20.209], [7.319, 3.977, 18.863], [9.115, 7.334, 23.924], [9.117, 6.086, 22.34], [3.867, 6.038, 24.296], [5.615, 2.083, 23.923], [5.614, 0.833, 22.337], [0.366, 0.788, 24.29], [2.04, 0.805, 20.18], [7.364, 8.48, 24.348], [3.458, 1.635, 19.084], [5.614, 6.081, 22.34], [3.782, 7.172, 20.084], [9.116, 2.083, 23.923], [2.115, 7.335, 23.927], [5.801, 5.32, 18.429], [7.296, 5.085, 20.67], [0.366, 4.673, 22.824], [5.617, 8.805, 22.531], [3.867, 4.672, 22.822], [7.367, 0.787, 24.294], [1.234, 8.316, 14.22], [7.367, 4.67, 22.822], [2.115, 6.086, 22.343], [2.116, 2.083, 23.919], [7.367, 9.921, 22.82], [3.866, 3.229, 24.347], [2.213, 2.753, 16.685], [3.39, 0.548, 16.44], [5.592, 0.638, 19.804], [1.853, -0.317, 18.437], [8.801, 5.851, 14.661], [5.076, 6.104, 14.817], [5.354, 2.799, 11.165], [3.958, 3.703, 18.192], [9.619, 0.167, 18.324], [9.08, -0.534, 15.758], [9.156, 6.926, 20.024], [0.291, 9.18, 17.246], [7.243, 1.562, 15.148], [8.751, 7.99, 17.54], [5.307, 4.805, 11.626], [7.962, 1.125, 13.04], [6.065, 4.107, 14.904], [7.496, 2.69, 11.084], [1.528, 9.788, 15.464], [10.138, 2.564, 17.021]]}, "run_times": ["melt and quench of 2 cells with the learned potential PET-MAD, 64 runs (164 atoms): 2,238 to 6,788 s each on 4 vCPUs (AMD EPYC, Intel Xeon).", "r²SCAN relaxation, 128 runs (164 atoms): 142 to 1,430 s each on 16 vCPUs (AMD EPYC, Intel Xeon).", "HSE06 single point, 4 runs (164 atoms): 454 to 847 s each on 16 vCPUs (AMD EPYC, Intel Xeon)."]}